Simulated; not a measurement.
{"formula": "Ba2MnNbS6", "space_group": "R-3m", "property": "orbital make-up of the electronic states", "method": {"name": "r²SCAN, with Löwdin's projections of the states", "program": "our DFT code", "known_error": "In our tests on 61 crystals, our DFT code and VASP agreed within 0.05 eV on a centre and 1 point on a share nine times in ten, but another choice of orbitals often changes a share by 10 to 60% of itself, and typically moves a centre by 0.1 eV, or by 0.3 for an early metal's d and 0.7 for a metal's p."}, "notes": ["Our DFT code projects the states on free atoms' orbitals, made orthogonal by Löwdin's method, and our own script averages over energy, so counts and shares are approximate.", "A shell's centre is the mean energy of the middle 80% of its filled states, over all its element's atoms, and its marks are the means around their 10% and 90% points. Its count includes its share of the bonds, so a formally empty shell has one too.", "Energies are from the Fermi level, and states are counted down to −12 eV, or −17 for Ba 5p, Nb 4d and S 3p. A shell may have gaps between its marks, so its centre is a mean and needn't be a level. Weight in a distant band can pull a mark far out, and the centre too.", "Densities of states are of both spins, and are converged to about 5%, except beside narrow peaks and in dips. Those at the Fermi level are averaged over about 0.1 eV, so beside a steep edge they take in its tail.", "The rest of the states lies in shells that aren't named, such as most elements' outer s, or in no orbital, as between the atoms. Most metals' empty p shells aren't projected on, so their neighbours' counts and shares take in part of that weight.", "The empty d shell of Ba is projected on for the shares, and not for the counts.", "The d shell of Ba is wide enough to take in part of the neighbours' states, so its weight at the Fermi level can be too high.", "These states are calculated without spin–orbit coupling, which would split Ba 5p.", "The remaining notes are on the crystal's structure and ground state.", "Without a U, r²SCAN can turn an insulating sulfide or selenide with moments into a metal, as r²SCAN did GaV₄S₈ in our tests, though most such metals had no gap in HSE06 either.", "r²SCAN can give a metal moments that are too large, or that the real one lacks, and can choose the wrong order."], "structure": {"cell": {"a": 6.836, "c": 34.364}, "sites": [["Ba", "6c", 0, 0, 0.1216], ["Ba", "6c", 0, 0, 0.2928], ["Mn", "6c", 0, 0, 0.4141], ["Nb", "3a", 0, 0, 0], ["Nb", "3b", 0, 0, 0.5], ["S", "18h", 0.1664, 0.8336, 0.6255], ["S", "18h", 0.1652, 0.8348, 0.4568]], "relaxed_in": "r²SCAN", "starting_structure": "a calculated one from the Alexandria database"}, "values": {"filled_shells": {"Ba 5p": {"electrons_per_atom": 6.0, "centre_eV": -12.98, "lower_mark_eV": -13.6, "upper_mark_eV": -12.2}, "Mn 3d": {"electrons_per_atom": 5.3, "centre_eV": -3.44, "lower_mark_eV": -4.8, "upper_mark_eV": -1.3}, "Nb 4d": {"electrons_per_atom": 3.8, "centre_eV": null, "lower_mark_eV": null, "upper_mark_eV": -1.9}, "S 3p": {"electrons_per_atom": 4.9, "centre_eV": -2.8, "lower_mark_eV": -4.8, "upper_mark_eV": -0.9}}, "states_at_the_fermi_level_per_eV_per_atom": 0.2, "mean_states_per_eV_per_atom_in_ranges_from_the_fermi_level": {"−1.5 to 0 eV": 0.55, "−0.3 to 0 eV": 0.29, "0 to 0.3 eV": 0.18, "0 to 1.5 eV": 0.4}, "shares_at_the_fermi_level_percent": {"S 3p": 55, "Mn 3d": 26, "Nb 4d": 10, "Ba 5d": 3, "the rest": 6}, "states_at_the_fermi_level_per_eV_per_atom_of_its_element": {"Ba 5d": 0.032, "Mn 3d": 0.53, "Nb 4d": 0.2, "S 3p": 0.18}}, "ground_state": {"method": "r²SCAN", "program": "our DFT code", "energy_above_hull_meV_per_atom": 48, "magnetic_order": "antiferromagnetic"}, "notes_on_the_results": {"notes": ["Part of Nb 4d lies far down, among the s bands, which pull its lower mark down to −10.5 eV, and can pull its centre too, which comes out at −4.33 eV, so neither is given as a value.", "Within 1.5 eV of the Fermi level the density of states, per eV and atom and averaged over about 0.1 eV, is highest (0.95) at −1.15 eV. It stays above half of that from −2.48 to −0.68 eV, which reaches beyond those 1.5 eV. Within 1.5 eV of the Fermi level it is lowest (0.17) at +0.50 eV."]}, "run_times": {"this_property": ["Our DFT code, r²SCAN single point with density of states, 2 runs (40 atoms, 108 k-points, 600-point k-mesh for the density of states, spin-polarised): 6.5 to 7.3 min each on 16 vCPUs (AMD EPYC).", "Of these, the runs added for the analysis of the shells (methods run: r²SCAN) used 1.7 vCPU-hours.", "Of these, the runs added for the analysis of the Fermi level (methods run: r²SCAN) used 2.0 vCPU-hours.", "A calculation may also rest on runs that weren't added for it."]}}